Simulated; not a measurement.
{"formula": "Tl2ScF5", "space_group": "C2/c", "property": "effective masses", "method": {"name": "r²SCAN without spin–orbit coupling or phonons, as the bare bands' conductivity masses, averaged over each edge's carriers at 300 K", "program": "The DFT code and BoltzTraP2 26.3.1", "known_error": "Without spin–orbit coupling, masses in compounds of Tl, Pb, Bi, Po or At can be far off, and in our tests on two lead chalcogenides were about four times the measured ones or more."}, "notes": ["A carrier's mass is the harmonic mean over directions.", "The distance to the next band is the least at one k-point, among the states within 0.1 eV of the edge.", "Spin–orbit coupling on its heavy atoms can change the masses markedly.", "Coordinates of k are in the reciprocal axes of the conventional cell.", "The remaining notes are on the crystal's structure and ground state.", "The gap of a halide in r²SCAN is typically 25 to 35% too narrow, by our tests.", "With spin–orbit coupling a gap in r²SCAN is usually too narrow, so it needn't be nearer the real one than the gap without."], "structure": {"cell": {"a": 13.694, "b": 6.258, "c": 7.9, "beta": 122.46}, "sites": [["Tl", "8f", 0.1633, 0.4931, 0.4847], ["Sc", "4a", 0, 0, 0], ["F", "4e", 0, 0.898, 0.25], ["F", "8f", 0.0508, 0.2912, 0.1198], ["F", "8f", 0.1639, 0.1016, 0.6255]], "relaxed_in": "r²SCAN", "starting_structure": "a calculated one from the Alexandria database"}, "values": {"electron_mass_mₑ": 0.61, "electron_masses_by_direction_mₑ": {"along b": 0.54, "at 6° from the normal to the bc plane": 0.57, "at 6° from c": 0.78}, "electron_density_of_states_mass_mₑ": 0.97, "effective_density_of_conduction_states_at_300_K_per_cm3": 2.4e+19, "conduction_bottom_at": "near k = (1, 0.33, 0)", "distance_to_the_next_conduction_band_eV": 0.36, "hole_mass_mₑ": 2.3, "hole_masses_by_direction_mₑ": {"along b": 1.4, "along a": 1.7, "normal to the ab plane": 25}, "hole_density_of_states_mass_mₑ": 5.0, "effective_density_of_valence_states_at_300_K_per_cm3": 2.8e+20, "valence_top_at": "Γ", "distance_to_the_next_valence_band_eV": 0.0}, "ground_state": {"method": "r²SCAN", "program": "dft", "energy_above_hull_meV_per_atom": 0, "magnetic_order": "none"}, "run_times": {"this_property": ["r²SCAN single point with band energies, 5 runs (16 atoms, 36 k-points): from 4 s (bands at 57 k-points) to 21 s (bands at 320 k-points) on 16 vCPUs, summing to 60 s.", "r²SCAN single point with band energies, 2 runs (16 atoms, 36 k-points): 9 s (bands at 1 k-point) and 16 s (bands at 12 k-points) on 4 vCPUs (Intel Xeon).", "BoltzTraP2, band interpolation and Boltzmann transport (16 atoms, 5 bands, 592 irreducible k-points): 35 s on 4 vCPUs (AMD EPYC).", "Together these used 20 vCPU-minutes."]}}